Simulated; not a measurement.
{"formula": "La5Cu2Ag5", "space_group": "C2/m", "property": "optical response and colour of a metal", "method": {"name": "r²SCAN", "program": "dft", "known_error": "In our tests on 21 metals, its reflectance near 633 nm missed the measured one by 4 percentage points in the median, but by 19 to 28 in copper, TiN and AuAl₂, and in an earlier test by 38 in VN."}, "notes": ["The spectrum is that of independent particles, without local fields or spin–orbit coupling. The free electrons' damping isn't calculated, but taken as 0.1 eV. The transitions between bands are smeared by 0.1 eV, and their lifetimes, which would smooth peaks and dips, are left out.", "A reflectance is a flat surface's at normal incidence, and the colour is that of its mirror reflection in daylight. They and ε are means over polarisations. The film is free-standing and has that mean ε, and the sunlight is AM1.5G. The sphere is far smaller than the wavelength, and a value for a range is a mean over photon energy.", "r²SCAN puts the filled d bands of Ag too high, so any transitions from them begin too low, in a true metal by some tenths of an eV. r²SCAN misplaces the f levels of La, so the transitions from or to them are unreliable.", "The lowest plasmon is taken as the first energy at which ε₁ rises through zero with an ε₂ under 2, or under 5 if that zero is sharp. The strongest peak of energy loss can lie far higher. Over 8 eV ε₁ often grazes zero, so the plasmon can be many eV wide, and another zero could have counted. Its energy hasn't been tested against measurement."], "structure": {"cell": {"a": 16.559, "b": 4.283, "c": 11.866, "beta": 132.59}, "sites": [["La", "2a", 0, 0, 0], ["La", "4i", 0.1022, 0, 0.4057], ["La", "4i", 0.199, 0, 0.8144], ["Cu", "4i", 0.3577, 0, 0.7412], ["Ag", "2d", 0, 0.5, 0.5], ["Ag", "4i", 0.26, 0, 0.3331], ["Ag", "4i", 0.4349, 0, 0.1497]], "relaxed_in": "r²SCAN", "starting_structure": "a calculated one from the Alexandria database"}, "values": {"unscreened_plasma_energy_of_free_electrons_eV": 2.74, "least_unscreened_plasma_energy_over_polarisations_eV": 2.28, "polarisation_of_plasmon_and_onset": "in the direction in which the crystal conducts best", "lowest_plasmon_eV": 10.74, "interband_onset_eV": null, "reflectance_percent": {"450 nm": 43, "550 nm": 55, "633 nm": 67, "650 nm": 68}, "permittivity_at_633_nm": {"ε1": -9.4, "ε2": 9.9}, "interband_ε2": {"0.5 eV": 96, "0.75 eV": 57, "1 eV": 43, "1.25 eV": 30, "1.5 eV": 22, "2 eV": 9.3, "3 eV": 7.4, "5 eV": 4.9}, "plasmonic_quality_−ε1/ε2_at_633_nm": 0.95, "colour_CIELAB": {"L*": 80, "a*": 4, "b*": 13, "C*": 14}, "sunlight_absorbed_by_an_opaque_piece_percent": 36, "daylight_through_a_10_nm_film_percent": 43, "width_of_hyperbolic_range_eV": 0.0, "absorption_of_a_small_sphere_in_water_um2_per_um3": {"400 to 700 nm": 30, "700 to 1350 nm": 4.7}, "mean_interband_ε2_from_800_to_2500_nm": 45}, "ground_state": {"method": "r²SCAN", "program": "dft", "energy_above_hull_meV_per_atom": 38, "magnetic_order": "none"}, "notes_on_the_results": {"notes": ["The free electrons' plasma energy is 2.74 eV (3.4 along b, 2.5 at 9° from c and 2.3 nearly perpendicular to the bc plane). The plasmon is given for light polarised in the direction in which the crystal conducts best. That polarisation's ε₁ first rises through zero at 5.05 eV, but with an ε₂ of 4.8 that is too damped to count as a plasmon. With such a loss a zero counts only if its width is under a fifth of its energy, and this one's width is more than that energy. The lowest zero that is sharp, or has little loss, is the plasmon at 10.74 eV.", "For light polarised in the direction in which the crystal conducts best, the ε₂ of the transitions between bands is already over 1 at 0.3 eV, the lowest energy that is looked at, so no onset is given. A clear window, in which it stays under 1 just above the plasmon, is looked for only where the plasmon lies under 5 eV.", "At 633 nm, depending on the polarisation, the reflectance runs from 64 to 71%, a contrast of 7 points.", "The absorption of a small sphere of it in water has no strong, clear peak between 0.5 and 5 eV, but rises to 68 μm² per μm³ by 5 eV. The sphere's plasmon needs ε₁ near −3.5 and a small ε₂.", "From 5.15 eV to 6.02 eV, ε₁ is negative for one polarisation and positive for another, and that is the widest of several such stretches. But to count as hyperbolic it has to be larger in size than ε₂ in both, and no such range is 0.05 eV wide. Within that stretch it comes nearest at 5.68 eV, where ε is −0.58 + 5.9i at 18° from c and 0.44 + 5.2i at 25° from a."]}, "run_times": {"this_property": ["r²SCAN single point with independent-particle optics (12 atoms, 216 k-points, 108-point k-mesh for the optics, 242 bands, k·p interpolation between the k-points): 2.1 min on 16 vCPUs (Intel Xeon)."]}}